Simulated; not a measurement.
{"formula": "MgCu2Zn10", "space_group": "Fmmm", "property": "orbital make-up of the electronic states", "method": {"name": "r²SCAN, with Löwdin's projections of the states", "program": "our DFT code", "known_error": "In our tests on 61 crystals, our DFT code and VASP agreed within 0.05 eV on a centre and 1 point on a share nine times in ten, but another choice of orbitals often changes a share by 10 to 60% of itself, and typically moves a centre by 0.1 eV, or by 0.3 for an early metal's d and 0.7 for a metal's p."}, "notes": ["Our DFT code projects the states on free atoms' orbitals, made orthogonal by Löwdin's method, and our own script averages over energy, so counts and shares are approximate.", "A shell's centre is the mean energy of the middle 80% of its filled states, over all its element's atoms, and its marks are the means around their 10% and 90% points. Its count includes its share of the bonds, so a formally empty shell has one too.", "In our tests against measurement (in arXiv:1505.05245 and arXiv:2007.11150), r²SCAN put the d states of Zn and Cd 1.6 to 3.2 eV too high.", "Energies are from the Fermi level, and states are counted down to −12 eV, or −17 for Zn 3d. A shell may have gaps between its marks, so its centre is a mean and needn't be a level. Weight in a distant band can pull a mark far out, and the centre too.", "Densities of states are of both spins, and are converged to about 5%, except beside narrow peaks and in dips. Those at the Fermi level are averaged over about 0.1 eV, so beside a steep edge they take in its tail."], "caution": "Some of these results are doubtful; see the notes after them.", "values": {"filled_shells": {"Cu 3d": {"electrons_per_atom": 9.8, "centre_eV": -3.7, "lower_mark_eV": -4.7, "upper_mark_eV": -2.8}, "Zn 3d": {"electrons_per_atom": 10.0, "centre_eV": -7.97, "lower_mark_eV": -8.7, "upper_mark_eV": -7.4}}, "states_at_the_fermi_level_per_eV_per_atom": 0.3, "mean_states_per_eV_per_atom_in_ranges_from_the_fermi_level": {"−1.5 to 0 eV": 0.25, "−0.3 to 0 eV": 0.28, "0 to 0.3 eV": 0.34, "0 to 1.5 eV": 0.25}, "shares_at_the_fermi_level_percent": {"Cu 3d": 4, "Zn 3d": 2, "the rest": 94}, "states_at_the_fermi_level_per_eV_per_atom_of_its_element": {"Cu 3d": 0.08, "Zn 3d": 0.008}}, "structure": {"cell": {"a": 5.047, "b": 12.056, "c": 12.308}, "sites": [["Mg", "4a", 0, 0, 0], ["Cu", "8e", 0.25, 0.25, 0], ["Zn", "8d", 0.25, 0, 0.25], ["Zn", "16m", 0, 0.1104, 0.3926], ["Zn", "16m", 0, 0.1776, 0.1698]], "relaxed_in": "r²SCAN", "starting_structure": "a calculated one from the Alexandria database"}, "ground_state": {"method": "r²SCAN", "program": "our DFT code", "energy_above_hull_meV_per_atom": 38, "magnetic_order": "none"}, "notes_on_the_results": {"notes": ["Within 1.5 eV of the Fermi level the density of states, per eV and atom and averaged over about 0.1 eV, is highest (0.35) at +0.15 eV. Within 1.5 eV of the Fermi level it is lowest (0.20) at −0.75 eV.", "The rest of the states lies in shells that aren't named, such as most elements' outer s, or in no orbital, as between the atoms. At the Fermi level it is so large that the named shells are a poor description. Most metals' empty p shells aren't projected on, so their neighbours' counts and shares take in part of that weight."]}, "run_times": {"this_property": ["Our DFT code, r²SCAN single point with density of states (13 atoms, 8×8×8 k-mesh, 15×15×15 k-mesh for the density of states): 51 s on 16 vCPUs (AMD EPYC)."]}}